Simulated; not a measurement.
{"formula": "ThSiO4", "space_group": "I4_1/amd", "property": "dielectric response", "method": {"name": "r²SCAN perturbation theory, at 0 K", "program": "dft", "known_error": "In our tests against measurements, in r²SCAN, electronic permittivities of main-group and closed-shell compounds were typically 4% too high (65 crystals), and static ones under 20 were 4% off (85, mostly measured at room temperature)."}, "notes": ["The indices and the reflectance, at normal incidence, hold well below the gap and above the vibrations, and the polarisability is by Clausius and Mossotti's relation. A single permittivity is a mean over directions, and the single index and the reflectance follow from the mean electronic permittivity. The principal indices are listed lowest first, and the birefringence is their spread.", "Tensors have x along a and y in the plane of a and b, and a Born tensor is that of the atom at its site's listed position, with a row for each direction of the field.", "The listed frequencies are harmonic, at Γ and transverse, with each degenerate set given once. Stability away from Γ wasn't calculated.", "The values leave out spin–orbit coupling.", "The remaining notes are on the crystal's structure and ground state.", "The gap in r²SCAN is typically 20 to 30% too narrow, by our tests."], "structure": {"origin_choice": 2, "cell": {"a": 7.151, "c": 6.328}, "sites": [["Th", "4a", 0, 0.75, 0.125], ["Si", "4b", 0, 0.25, 0.375], ["O", "16h", 0, 0.0738, 0.2098]], "relaxed_in": "r²SCAN", "starting_structure": "a measured one from the Crystallography Open Database"}, "values": {"static_permittivity": 12.5, "electronic_permittivity": 3.51, "ionic_permittivity": 9.0, "refractive_index": 1.87, "principal_refractive_indices": [1.853, 1.853, 1.911], "birefringence": 0.057, "reflectance_below_the_gap": 0.092, "electronic_polarisability_Å3_per_formula_unit": 8.79, "static_permittivity_tensor": [[13.0, 0, 0], [0, 13.0, 0], [0, 0, 11.5]], "electronic_permittivity_tensor": [[3.43, 0, 0], [0, 3.43, 0], [0, 0, 3.65]], "born_charges_e": [{"site": "Th", "mean": 5.46, "tensor": [[5.5, 0, 0], [0, 5.5, 0], [0, 0, 5.37]]}, {"site": "Si", "mean": 3.52, "tensor": [[3.15, 0, 0], [0, 3.15, 0], [0, 0, 4.28]]}, {"site": "O", "mean": -2.25, "tensor": [[-1.09, 0, 0], [0, -3.23, -0.28], [0, -0.28, -2.41]]}], "infrared_active_frequencies_cm-1": [193, 272, 310, 440, 560, 829, 909], "permittivity_that_each_adds": [4.95, 2.15, 0.49, 0.2, 0.15, 0.76, 0.3], "other_optical_frequencies_cm-1": [121, 126, 128, 190, 213, 263, 281, 302, 365, 431, 509, 538, 585, 856, 880, 888, 921], "highest_polar_longitudinal_frequency_cm-1": 1038}, "measured": ["Measured: refractive index 1.8 (thorite, at 589 nm).", "Measured: refractive index 1.8 (tetragonal, single value listed)."], "ground_state": {"method": "r²SCAN", "program": "dft", "energy_above_hull_meV_per_atom": 0, "magnetic_order": "none"}, "notes_on_the_results": {"notes": ["Of the 9.00 that the ions add to the mean permittivity, 4.95 comes from the vibration at 193 cm⁻¹ (kinetic energy 55% O, 28% Th and 17% Si), 2.15 from that at 272 cm⁻¹ (66% O and 26% Th) and 0.76 from that at 829 cm⁻¹ (59% O and 41% Si). The polar vibrations' mean frequency, weighted by what each adds and taken over inverse squares, is 230 cm⁻¹.", "The lowest optical vibration's kinetic energy is 96% Th, and the highest one's 56% O and 44% Si.", "The structure's symmetry forbids piezoelectricity."]}, "run_times": {"this_property": ["r²SCAN DFPT Γ-point phonons, permittivity and Born charges with their ground state (12 atoms, 4×4×4 k-mesh, further k-points of its own for the field's response): 2.1 min on 4 vCPUs (AMD EPYC 7R43)."]}}